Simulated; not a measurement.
{"formula": "Fe2Co8Ni", "space_group": "C2/m", "property": "magnetic ground state among collinear orders", "method": {"name": "r²SCAN", "program": "dft", "known_error": "On metals of V to Ni other than oxides and halides in our tests, it told rightly whether a magnet has a net moment or is an antiferromagnet in 82 of 96, made strong magnets' net moments 14% too large on average, and gave moments to 13 of 22 that have no magnetic order. Its competing phases and elements may have used any of our builds. Put on one zero, their energies agreed within 0.13 meV per atom in nine of ten, but about one magnetic run in fifty ended in another state."}, "notes": ["The moments are spins alone, and a site's is that within a sphere whose radius is about 0.4 of its atom's shortest bond.", "A label such as Co1 counts that element's sites, in the structure's order.", "Moments that are too large can reverse the polarisation's sign, as they do in iron.", "r²SCAN puts the magnetic metals Cr, Fe and Co too low in energy beside many of their compounds, so one that has been made can seem unstable, most of all where that element is among its competing phases.", "In our tests r²SCAN made most magnetic metals' net moments too large, a few by over half. A weak moment can be several times too large, and even a large one may not be real."], "caution": "Some of these results are doubtful; see the notes after them.", "structure": {"cell": {"a": 16.391, "b": 2.49, "c": 6.116, "beta": 104.59}, "sites": [["Fe", "4i", 0.2756, 0, 0.1926], ["Co", "4i", 0.0869, 0, 0.718], ["Co", "4i", 0.1801, 0, 0.4397], ["Co", "4i", 0.3663, 0, 0.9201], ["Co", "4i", 0.4533, 0, 0.6405], ["Ni", "2a", 0, 0, 0]], "relaxed_in": "r²SCAN", "starting_structure": "a calculated one from the Alexandria database"}, "values": {"magnetic_order": "ferromagnetic", "kind_of_order_is_decided_in_this_method": true, "net_moment_μB_per_formula_unit": 20.97, "magnetisation_T": 2.02, "site_moments_μB": {"Fe": 2.91, "Co1": 1.92, "Co2": 1.9, "Co3": 1.98, "Co4": 1.99, "Ni": 0.79}, "spin_polarisation_at_fermi_level_percent": -60, "list_of_orders": [{"order": "parallel spins", "energy_meV_per_magnetic_atom": 0}, {"order": "spins opposed in none of the Co2–Fe pairs at 2.43 Å, half of the Co1–Co4 pairs at 2.46 Å, none of the Co2–Co3 pairs at 2.47 Å, none of the Co1–Co3 pairs at 2.48 Å and none of the Co2–Fe pairs at 2.51 Å", "energy_meV_per_magnetic_atom": 81}, {"order": "spins opposed in all of the Co2–Fe pairs at 2.43 Å, none of the Co1–Co4 pairs at 2.46 Å, none of the Co2–Co3 pairs at 2.47 Å, none of the Co1–Co3 pairs at 2.48 Å and none of the Co2–Fe pairs at 2.51 Å", "energy_meV_per_magnetic_atom": 101}, {"order": "Co opposed to Fe (spins opposed in all of the Co2–Fe pairs at 2.43 Å, none of the Co1–Co4 pairs at 2.46 Å, none of the Co2–Co3 pairs at 2.47 Å, none of the Co1–Co3 pairs at 2.48 Å and all of the Co2–Fe pairs at 2.51 Å)", "energy_meV_per_magnetic_atom": 178}]}, "ground_state": {"method": "r²SCAN", "program": "dft", "energy_above_hull_meV_per_atom": 93}, "notes_on_the_results": {"notes": ["By their coarse meshes of k-points, the list's energies can be several meV off.", "The polarisation is averaged over about 0.1 eV, and is negative since it favours the minority spin.", "This is the lowest state found from 47 collinear starts. The list's distances and energies, per Fe or Co or Ni atom, are from rougher runs with fewer k-points, on the structure relaxed from parallel spins. With the two compared states relaxed and with the full k-points, the best other state lies 74 meV per Fe or Co or Ni atom higher. The list leaves out further states, from +114 up."]}}